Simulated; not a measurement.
{"formula": "Hg11Ga4As4Br16", "space_group": "C2/m", "property": "band gap under pressure", "method": {"name": "r²SCAN+rVV10, from cells of slightly less and more volume with the shape and atoms relaxed, at 0 K", "program": "dft", "known_error": "In our tests of r²SCAN on nine mostly stiff crystals without moments, the gap's dE/d ln V was on average 1.0 eV from the measured one and its dE/dP 7 meV per GPa, though a soft crystal's error per GPa can be many times that."}, "notes": ["The slopes leave out spin–orbit coupling, which can change them.", "The remaining notes are on the crystal's structure and ground state.", "The gap in r²SCAN+rVV10 is typically 20 to 30% too narrow, by our tests."], "caution": "Some of these results are doubtful; see the notes after them.", "values": {"gap_slope_with_pressure_meV_per_GPa": 139, "gap_slope_with_log_volume_eV": -2.54, "least_direct_gap_slope_with_log_volume_eV": -2.55, "hydrostatic_bulk_modulus_GPa": 18.3}, "structure": {"cell": {"a": 13.184, "b": 7.575, "c": 22.794, "beta": 101.31}, "sites": [["Hg", "2a", 0, 0, 0], ["Hg", "4i", 0.008, 0, 0.1153], ["Hg", "4i", 0.1943, 0, 0.286], ["Hg", "4i", 0.4592, 0, 0.4436], ["Hg", "8j", 0.0553, 0.2518, 0.7218], ["Ga", "4i", 0.2625, 0, 0.6126], ["Ga", "4i", 0.3147, 0, 0.111], ["As", "4i", 0.0141, 0, 0.2291], ["As", "4i", 0.3813, 0, 0.3324], ["Br", "4i", 0.0845, 0, 0.5779], ["Br", "4i", 0.2959, 0, 0.7177], ["Br", "4i", 0.2804, 0, 0.0081], ["Br", "4i", 0.5069, 0, 0.8496], ["Br", "8j", 0.161, 0.2455, 0.4173], ["Br", "8j", 0.2554, 0.2531, 0.8485]], "relaxed_in": "r²SCAN+rVV10", "starting_structure": "a measured one from the Crystallography Open Database"}, "ground_state": {"method": "r²SCAN+rVV10", "program": "dft", "energy_above_hull_meV_per_atom": 0, "band_gap_eV": 1.57, "band_gap_with_spin_orbit_eV": 1.64, "magnetic_order": "none"}, "notes_on_the_results": {"notes": ["With 2% less and more volume (steps of 0.02 in ln V), and the shape and atoms relaxed, the pressure changes by +0.39 and −0.34 GPa, which is a bulk modulus of 18.3 GPa. Each 1% of volume changes a by 0.41%, b by 0.50% and c by 0.16%, and the angles too.", "The r²SCAN+rVV10 gap changes by +50 meV when squeezed and by −52 meV when stretched, so dE/d ln V is −2.54 eV and dE/dP is 138.6 meV per GPa.", "The least direct gap changes by +49 meV when squeezed and by −53 meV when stretched, so its dE/d ln V is −2.55 eV and its dE/dP is 139.2 meV per GPa.", "Its elastic constants didn't settle whether the structure is mechanically stable, and these results are for it with its symmetry kept.", "The remaining notes are on the crystal's structure and ground state.", "The crystal's relaxation moved far from the starting structure."]}, "run_times": {"this_property": ["r²SCAN+rVV10 relaxation in a fixed cell, 9 runs (35 atoms, 36 k-points): from 43 s (3 steps) to 2.5 min (7 steps) on 16 vCPUs, summing to 13 min.", "r²SCAN+rVV10 single point with band energies, 3 runs (35 atoms, 9 k-points, bands at 16 k-points): 16 to 26 s each on 16 vCPUs (Intel Xeon), summing to 67 s.", "Together these used 3.9 vCPU-hours."]}}